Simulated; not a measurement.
{"series": "Pairs of H in oxygen vacancies in amorphous InGaZnO₄", "what_changes": "its density, by the room that its melt was given", "about": "These values are gathered from the members' own records, and the series may have further members that aren't given here. A pair of members is compared in the methods that have both. The methods disagree on it if two put it in opposite orders, each by more than any stated margin, and it's otherwise too close to tell if one is within that margin. Signs are counted likewise. A percentage is null where the mean size is within the margin. Agreement between methods doesn't show that they're right.", "quantities": [{"quantity": "the share of sites that aren't at charge +2 with the Fermi level at the conduction edge, before any hop, in %", "methods_and_checks": ["Plane-wave PAW DFT, in periodic amorphous cells of about 72 metal atoms that a learned potential quenched and r²SCAN relaxed. r²SCAN found the structures, and the hybrids are single points there. DD-PBE0 has 1/ε∞ of exact exchange, and HISS is a double range-separated hybrid. \"HSE06, relaxed\" is no single point, but has each structure converged again in HSE06. At each charge DFT relaxed starting structures about the site, and for a full shell that stayed there a learned potential proposed more. The lowest form at the site was taken, which needn't be the lowest in the cell. Where hops were searched, it then settled, step by step, into any lower minimum that it reaches with its electrons kept, either over less than 0.2 eV or, if that minimum is no hop away, by a way no higher than its lowest hop. Values are for the settled form unless they say otherwise. At charge 0 only forms with both H on metals were searched, and others may lie lower. At +2, which was searched less widely, the pair is H₂, or one H on metal with a hydroxyl near it. A formation energy has the Fermi level at the conduction edge, counts O from ½O₂ and H from ½H₂ at rest, and has Kumagai and Oba's correction for a charge's images. A level (q/q′) is the Fermi level at which those charges tie. Levels are counted from the same method's conduction edge in the perfect cell, with its atoms at rest, so a negative one is in the gap and a positive one in the band. A site that traps nothing in r²SCAN counts as a donor in the hybrids too, in which no search was made. From each method's conduction edge, 29 levels lay on average 0.57 eV higher in r²SCAN than in the RPA with G₀W₀'s edge, and 0.40 higher in HSE06 (19 and 14% of G₀W₀'s gap). DD-PBE0's and HISS's differed from the RPA's by 2 and 5% of it (root mean squares), though their gaps are 17% wider. In a larger sample r²SCAN's offset from the RPA was about 60% greater in Ga₂O₃ than in In-rich films, and HSE06's 35% (from seven and eight levels), so both probably understate a fall in levels with Ga. Shallow forms may ionise in a larger cell, and are commonest in films with little Ga. We found no measured thermodynamic level or formation energy of this defect in an amorphous film, so those and their trends with composition are unchecked. HSE06's gap of amorphous InGaZnO₄ is 21% under measured ones, and DD-PBE0's and HISS's are 8 to 9% over."], "members": [{"member": "5.84 g/cm³, cooled at 10 K/ps", "note": "Of 16 sites.", "r²SCAN": 0.0, "HSE06": 0.0, "DD-PBE0": 31.0, "HISS": 25.0}, {"member": "5.53 g/cm³, cooled at 10 K/ps", "note": "Of 8 sites.", "r²SCAN": 0.0, "HSE06": 0.0, "DD-PBE0": 88.0, "HISS": 50.0}, {"member": "5.24 g/cm³, cooled at 10 K/ps", "note": "Of 8 sites.", "r²SCAN": 0.0, "HSE06": 12.0, "DD-PBE0": 88.0, "HISS": 50.0}, {"member": "4.75 g/cm³, cooled at 10 K/ps", "note": "Of 8 sites.", "r²SCAN": 0.0, "HSE06": 38.0, "DD-PBE0": 100.0, "HISS": 75.0}], "agreement": {"margin": 25.0, "all methods": {"on_each_member's_sign": {"agree": 0, "disagree": 0, "too_close_to_tell": 4}, "on_each_pair's_order": {"agree": 0, "disagree": 0, "too_close_to_tell": 6}}, "HSE06 against r²SCAN": {"on_each_member's_sign": {"agree": 0, "disagree": 0, "too_close_to_tell": 4}, "on_each_pair's_order": {"agree": 0, "disagree": 0, "too_close_to_tell": 6}, "mean_difference": 12.5, "mean_absolute_difference_as_percent_of_the_mean_size": null, "mean_absolute_difference_in_changes_between_members_as_percent_of_their_mean_size": null}, "DD-PBE0 against r²SCAN": {"on_each_member's_sign": {"agree": 0, "disagree": 0, "too_close_to_tell": 4}, "on_each_pair's_order": {"agree": 0, "disagree": 0, "too_close_to_tell": 6}, "mean_difference": 76.8, "mean_absolute_difference_as_percent_of_the_mean_size": null, "mean_absolute_difference_in_changes_between_members_as_percent_of_their_mean_size": null}, "HISS against r²SCAN": {"on_each_member's_sign": {"agree": 0, "disagree": 0, "too_close_to_tell": 4}, "on_each_pair's_order": {"agree": 0, "disagree": 0, "too_close_to_tell": 6}, "mean_difference": 50.0, "mean_absolute_difference_as_percent_of_the_mean_size": null, "mean_absolute_difference_in_changes_between_members_as_percent_of_their_mean_size": null}}}, {"quantity": "the mean over sites of the level (+2/0) from the conduction edge, in eV", "methods_and_checks": ["Plane-wave PAW DFT, in periodic amorphous cells of about 72 metal atoms that a learned potential quenched and r²SCAN relaxed. r²SCAN found the structures, and the hybrids are single points there. DD-PBE0 has 1/ε∞ of exact exchange, and HISS is a double range-separated hybrid. \"HSE06, relaxed\" is no single point, but has each structure converged again in HSE06. At each charge DFT relaxed starting structures about the site, and for a full shell that stayed there a learned potential proposed more. The lowest form at the site was taken, which needn't be the lowest in the cell. Where hops were searched, it then settled, step by step, into any lower minimum that it reaches with its electrons kept, either over less than 0.2 eV or, if that minimum is no hop away, by a way no higher than its lowest hop. Values are for the settled form unless they say otherwise. At charge 0 only forms with both H on metals were searched, and others may lie lower. At +2, which was searched less widely, the pair is H₂, or one H on metal with a hydroxyl near it. A formation energy has the Fermi level at the conduction edge, counts O from ½O₂ and H from ½H₂ at rest, and has Kumagai and Oba's correction for a charge's images. A level (q/q′) is the Fermi level at which those charges tie. Levels are counted from the same method's conduction edge in the perfect cell, with its atoms at rest, so a negative one is in the gap and a positive one in the band. A site that has no such form, as one that traps nothing, has no value. Two sites of a cell that give the same values, as where they lead to one form, count once. The methods share their sites, so they can agree on a difference that is only the sites' scatter, and the margin is only about one standard error of a difference. From each method's conduction edge, 29 levels lay on average 0.57 eV higher in r²SCAN than in the RPA with G₀W₀'s edge, and 0.40 higher in HSE06 (19 and 14% of G₀W₀'s gap). DD-PBE0's and HISS's differed from the RPA's by 2 and 5% of it (root mean squares), though their gaps are 17% wider. In a larger sample r²SCAN's offset from the RPA was about 60% greater in Ga₂O₃ than in In-rich films, and HSE06's 35% (from seven and eight levels), so both probably understate a fall in levels with Ga. Shallow forms may ionise in a larger cell, and are commonest in films with little Ga. We found no measured thermodynamic level or formation energy of this defect in an amorphous film, so those and their trends with composition are unchecked. HSE06's gap of amorphous InGaZnO₄ is 21% under measured ones, and DD-PBE0's and HISS's are 8 to 9% over."], "members": [{"member": "5.84 g/cm³, cooled at 10 K/ps", "note": "Over 14 of 16 sites, with a standard error of about 0.06.", "r²SCAN": 0.75, "HSE06": 0.58, "DD-PBE0": 0.18, "HISS": 0.22, "HSE06, relaxed": 0.55}, {"member": "5.53 g/cm³, cooled at 10 K/ps", "note": "Over 7 of 8 sites, with a standard error of about 0.06.", "r²SCAN": 0.49, "HSE06": 0.32, "DD-PBE0": -0.14, "HISS": -0.02, "HSE06, relaxed": 0.28}, {"member": "5.24 g/cm³, cooled at 10 K/ps", "note": "Over 8 of 8 sites, with a standard error of about 0.04.", "r²SCAN": 0.53, "HSE06": 0.35, "DD-PBE0": -0.17, "HISS": 0.01, "HSE06, relaxed": 0.31}, {"member": "4.75 g/cm³, cooled at 10 K/ps", "note": "Over 8 of 8 sites, with a standard error of about 0.06.", "r²SCAN": 0.29, "HSE06": 0.12, "DD-PBE0": -0.51, "HISS": -0.21, "HSE06, relaxed": 0.09}], "agreement": {"margin": 0.09, "all methods": {"on_each_member's_sign": {"agree": 1, "disagree": 3}, "on_each_pair's_order": {"agree": 5, "disagree": 0, "too_close_to_tell": 1}}, "HSE06 against r²SCAN": {"on_each_member's_sign": {"agree": 4, "disagree": 0}, "on_each_pair's_order": {"agree": 5, "disagree": 0, "too_close_to_tell": 1}, "mean_difference": -0.173, "mean_absolute_difference_as_percent_of_the_mean_size": 33.5, "mean_absolute_difference_in_changes_between_members_as_percent_of_their_mean_size": 2.1}, "DD-PBE0 against r²SCAN": {"on_each_member's_sign": {"agree": 1, "disagree": 3}, "on_each_pair's_order": {"agree": 5, "disagree": 0, "too_close_to_tell": 1}, "mean_difference": -0.675, "mean_absolute_difference_as_percent_of_the_mean_size": 131.1, "mean_absolute_difference_in_changes_between_members_as_percent_of_their_mean_size": 53.5}, "HISS against r²SCAN": {"on_each_member's_sign": {"agree": 1, "disagree": 1, "too_close_to_tell": 2}, "on_each_pair's_order": {"agree": 5, "disagree": 0, "too_close_to_tell": 1}, "mean_difference": -0.515, "mean_absolute_difference_as_percent_of_the_mean_size": 100.0, "mean_absolute_difference_in_changes_between_members_as_percent_of_their_mean_size": 7.0}, "HSE06, relaxed against r²SCAN": {"on_each_member's_sign": {"agree": 3, "disagree": 0, "too_close_to_tell": 1}, "on_each_pair's_order": {"agree": 5, "disagree": 0, "too_close_to_tell": 1}, "mean_difference": -0.207, "mean_absolute_difference_as_percent_of_the_mean_size": 40.3, "mean_absolute_difference_in_changes_between_members_as_percent_of_their_mean_size": 4.9}}}, {"quantity": "the mean over sites of the level (+2/0) from the conduction edge once each charge has made the most downhill of its lowest few hops, if any, in eV", "methods_and_checks": ["Plane-wave PAW DFT, in periodic amorphous cells of about 72 metal atoms that a learned potential quenched and r²SCAN relaxed. r²SCAN found the structures, and the hybrids are single points there. DD-PBE0 has 1/ε∞ of exact exchange, and HISS is a double range-separated hybrid. \"HSE06, relaxed\" is no single point, but has each structure converged again in HSE06. At each charge DFT relaxed starting structures about the site, and for a full shell that stayed there a learned potential proposed more. The lowest form at the site was taken, which needn't be the lowest in the cell. Where hops were searched, it then settled, step by step, into any lower minimum that it reaches with its electrons kept, either over less than 0.2 eV or, if that minimum is no hop away, by a way no higher than its lowest hop. Values are for the settled form unless they say otherwise. At charge 0 only forms with both H on metals were searched, and others may lie lower. At +2, which was searched less widely, the pair is H₂, or one H on metal with a hydroxyl near it. A formation energy has the Fermi level at the conduction edge, counts O from ½O₂ and H from ½H₂ at rest, and has Kumagai and Oba's correction for a charge's images. A level (q/q′) is the Fermi level at which those charges tie. Levels are counted from the same method's conduction edge in the perfect cell, with its atoms at rest, so a negative one is in the gap and a positive one in the band. A site that has no such form, as one that traps nothing, has no value. Two sites of a cell that give the same values, as where they lead to one form, count once. The methods share their sites, so they can agree on a difference that is only the sites' scatter, and the margin is only about one standard error of a difference. From each method's conduction edge, 29 levels lay on average 0.57 eV higher in r²SCAN than in the RPA with G₀W₀'s edge, and 0.40 higher in HSE06 (19 and 14% of G₀W₀'s gap). DD-PBE0's and HISS's differed from the RPA's by 2 and 5% of it (root mean squares), though their gaps are 17% wider. In a larger sample r²SCAN's offset from the RPA was about 60% greater in Ga₂O₃ than in In-rich films, and HSE06's 35% (from seven and eight levels), so both probably understate a fall in levels with Ga. Shallow forms may ionise in a larger cell, and are commonest in films with little Ga. We found no measured thermodynamic level or formation energy of this defect in an amorphous film, so those and their trends with composition are unchecked. HSE06's gap of amorphous InGaZnO₄ is 21% under measured ones, and DD-PBE0's and HISS's are 8 to 9% over."], "members": [{"member": "5.84 g/cm³, cooled at 10 K/ps", "note": "Over 14 of 16 sites, with a standard error of about 0.07.", "r²SCAN": 0.67, "HSE06": 0.49, "DD-PBE0": 0.1, "HISS": 0.18, "HSE06, relaxed": 0.46}, {"member": "5.53 g/cm³, cooled at 10 K/ps", "note": "Over 8 of 8 sites, with a standard error of about 0.06.", "r²SCAN": 0.49, "HSE06": 0.31, "DD-PBE0": -0.14, "HISS": 0.0, "HSE06, relaxed": 0.28}, {"member": "5.24 g/cm³, cooled at 10 K/ps", "note": "Over 8 of 8 sites, with a standard error of about 0.10.", "r²SCAN": 0.4, "HSE06": 0.2, "DD-PBE0": -0.3, "HISS": -0.11, "HSE06, relaxed": 0.17}, {"member": "4.75 g/cm³, cooled at 10 K/ps", "note": "Over 7 of 8 sites, with a standard error of about 0.07.", "r²SCAN": 0.26, "HSE06": 0.1, "DD-PBE0": -0.49, "HISS": -0.16, "HSE06, relaxed": 0.07}], "agreement": {"margin": 0.14, "all methods": {"on_each_member's_sign": {"agree": 0, "disagree": 2, "too_close_to_tell": 2}, "on_each_pair's_order": {"agree": 4, "disagree": 0, "too_close_to_tell": 2}}, "HSE06 against r²SCAN": {"on_each_member's_sign": {"agree": 3, "disagree": 0, "too_close_to_tell": 1}, "on_each_pair's_order": {"agree": 4, "disagree": 0, "too_close_to_tell": 2}, "mean_difference": -0.18, "mean_absolute_difference_as_percent_of_the_mean_size": 39.6, "mean_absolute_difference_in_changes_between_members_as_percent_of_their_mean_size": 9.1}, "DD-PBE0 against r²SCAN": {"on_each_member's_sign": {"agree": 0, "disagree": 2, "too_close_to_tell": 2}, "on_each_pair's_order": {"agree": 4, "disagree": 0, "too_close_to_tell": 2}, "mean_difference": -0.662, "mean_absolute_difference_as_percent_of_the_mean_size": 145.6, "mean_absolute_difference_in_changes_between_members_as_percent_of_their_mean_size": 46.2}, "HISS against r²SCAN": {"on_each_member's_sign": {"agree": 1, "disagree": 1, "too_close_to_tell": 2}, "on_each_pair's_order": {"agree": 4, "disagree": 0, "too_close_to_tell": 2}, "mean_difference": -0.478, "mean_absolute_difference_as_percent_of_the_mean_size": 104.9, "mean_absolute_difference_in_changes_between_members_as_percent_of_their_mean_size": 20.5}, "HSE06, relaxed against r²SCAN": {"on_each_member's_sign": {"agree": 3, "disagree": 0, "too_close_to_tell": 1}, "on_each_pair's_order": {"agree": 4, "disagree": 0, "too_close_to_tell": 2}, "mean_difference": -0.21, "mean_absolute_difference_as_percent_of_the_mean_size": 46.2, "mean_absolute_difference_in_changes_between_members_as_percent_of_their_mean_size": 9.1}}}, {"quantity": "the mean over sites of the formation energy at charge +2, in eV", "methods_and_checks": ["Plane-wave PAW DFT, in periodic amorphous cells of about 72 metal atoms that a learned potential quenched and r²SCAN relaxed. r²SCAN found the structures, and the hybrids are single points there. DD-PBE0 has 1/ε∞ of exact exchange, and HISS is a double range-separated hybrid. \"HSE06, relaxed\" is no single point, but has each structure converged again in HSE06. At each charge DFT relaxed starting structures about the site, and for a full shell that stayed there a learned potential proposed more. The lowest form at the site was taken, which needn't be the lowest in the cell. Where hops were searched, it then settled, step by step, into any lower minimum that it reaches with its electrons kept, either over less than 0.2 eV or, if that minimum is no hop away, by a way no higher than its lowest hop. Values are for the settled form unless they say otherwise. At charge 0 only forms with both H on metals were searched, and others may lie lower. At +2, which was searched less widely, the pair is H₂, or one H on metal with a hydroxyl near it. A formation energy has the Fermi level at the conduction edge, counts O from ½O₂ and H from ½H₂ at rest, and has Kumagai and Oba's correction for a charge's images. A level (q/q′) is the Fermi level at which those charges tie. Levels are counted from the same method's conduction edge in the perfect cell, with its atoms at rest, so a negative one is in the gap and a positive one in the band. A site that has no such form, as one that traps nothing, has no value. Two sites of a cell that give the same values, as where they lead to one form, count once. The methods share their sites, so they can agree on a difference that is only the sites' scatter, and the margin is only about one standard error of a difference. From each method's conduction edge, 29 levels lay on average 0.57 eV higher in r²SCAN than in the RPA with G₀W₀'s edge, and 0.40 higher in HSE06 (19 and 14% of G₀W₀'s gap). DD-PBE0's and HISS's differed from the RPA's by 2 and 5% of it (root mean squares), though their gaps are 17% wider. In a larger sample r²SCAN's offset from the RPA was about 60% greater in Ga₂O₃ than in In-rich films, and HSE06's 35% (from seven and eight levels), so both probably understate a fall in levels with Ga. Shallow forms may ionise in a larger cell, and are commonest in films with little Ga. We found no measured thermodynamic level or formation energy of this defect in an amorphous film, so those and their trends with composition are unchecked. HSE06's gap of amorphous InGaZnO₄ is 21% under measured ones, and DD-PBE0's and HISS's are 8 to 9% over."], "members": [{"member": "5.84 g/cm³, cooled at 10 K/ps", "note": "Over 15 of 16 sites, with a standard error of about 0.11.", "r²SCAN": 2.44, "HSE06": 2.67, "DD-PBE0": 3.49, "HISS": 3.61, "HSE06, relaxed": 2.73}, {"member": "5.53 g/cm³, cooled at 10 K/ps", "note": "Over 8 of 8 sites, with a standard error of about 0.15.", "r²SCAN": 2.45, "HSE06": 2.71, "DD-PBE0": 3.65, "HISS": 3.61, "HSE06, relaxed": 2.78}, {"member": "5.24 g/cm³, cooled at 10 K/ps", "note": "Over 8 of 8 sites, with a standard error of about 0.10.", "r²SCAN": 2.78, "HSE06": 3.1, "DD-PBE0": 4.18, "HISS": 4.04, "HSE06, relaxed": 3.17}, {"member": "4.75 g/cm³, cooled at 10 K/ps", "note": "Over 8 of 8 sites, with a standard error of about 0.19.", "r²SCAN": 3.02, "HSE06": 3.24, "DD-PBE0": 4.51, "HISS": 4.07, "HSE06, relaxed": 3.29}], "agreement": {"margin": 0.26, "all methods": {"on_each_member's_sign": {"agree": 4, "disagree": 0}, "on_each_pair's_order": {"agree": 4, "disagree": 0, "too_close_to_tell": 2}}, "HSE06 against r²SCAN": {"on_each_member's_sign": {"agree": 4, "disagree": 0}, "on_each_pair's_order": {"agree": 4, "disagree": 0, "too_close_to_tell": 2}, "mean_difference": 0.258, "mean_absolute_difference_as_percent_of_the_mean_size": 9.6, "mean_absolute_difference_in_changes_between_members_as_percent_of_their_mean_size": 15.9}, "DD-PBE0 against r²SCAN": {"on_each_member's_sign": {"agree": 4, "disagree": 0}, "on_each_pair's_order": {"agree": 4, "disagree": 0, "too_close_to_tell": 2}, "mean_difference": 1.28, "mean_absolute_difference_as_percent_of_the_mean_size": 48.1, "mean_absolute_difference_in_changes_between_members_as_percent_of_their_mean_size": 73.4}, "HISS against r²SCAN": {"on_each_member's_sign": {"agree": 4, "disagree": 0}, "on_each_pair's_order": {"agree": 4, "disagree": 0, "too_close_to_tell": 2}, "mean_difference": 1.16, "mean_absolute_difference_as_percent_of_the_mean_size": 43.4, "mean_absolute_difference_in_changes_between_members_as_percent_of_their_mean_size": 30.9}, "HSE06, relaxed against r²SCAN": {"on_each_member's_sign": {"agree": 4, "disagree": 0}, "on_each_pair's_order": {"agree": 4, "disagree": 0, "too_close_to_tell": 2}, "mean_difference": 0.32, "mean_absolute_difference_as_percent_of_the_mean_size": 12.0, "mean_absolute_difference_in_changes_between_members_as_percent_of_their_mean_size": 19.3}}}, {"quantity": "the mean over sites of the formation energy at charge 0, in eV", "methods_and_checks": ["Plane-wave PAW DFT, in periodic amorphous cells of about 72 metal atoms that a learned potential quenched and r²SCAN relaxed. r²SCAN found the structures, and the hybrids are single points there. DD-PBE0 has 1/ε∞ of exact exchange, and HISS is a double range-separated hybrid. \"HSE06, relaxed\" is no single point, but has each structure converged again in HSE06. At each charge DFT relaxed starting structures about the site, and for a full shell that stayed there a learned potential proposed more. The lowest form at the site was taken, which needn't be the lowest in the cell. Where hops were searched, it then settled, step by step, into any lower minimum that it reaches with its electrons kept, either over less than 0.2 eV or, if that minimum is no hop away, by a way no higher than its lowest hop. Values are for the settled form unless they say otherwise. At charge 0 only forms with both H on metals were searched, and others may lie lower. At +2, which was searched less widely, the pair is H₂, or one H on metal with a hydroxyl near it. A formation energy has the Fermi level at the conduction edge, counts O from ½O₂ and H from ½H₂ at rest, and has Kumagai and Oba's correction for a charge's images. A level (q/q′) is the Fermi level at which those charges tie. Levels are counted from the same method's conduction edge in the perfect cell, with its atoms at rest, so a negative one is in the gap and a positive one in the band. A site that has no such form, as one that traps nothing, has no value. Two sites of a cell that give the same values, as where they lead to one form, count once. The methods share their sites, so they can agree on a difference that is only the sites' scatter, and the margin is only about one standard error of a difference. From each method's conduction edge, 29 levels lay on average 0.57 eV higher in r²SCAN than in the RPA with G₀W₀'s edge, and 0.40 higher in HSE06 (19 and 14% of G₀W₀'s gap). DD-PBE0's and HISS's differed from the RPA's by 2 and 5% of it (root mean squares), though their gaps are 17% wider. In a larger sample r²SCAN's offset from the RPA was about 60% greater in Ga₂O₃ than in In-rich films, and HSE06's 35% (from seven and eight levels), so both probably understate a fall in levels with Ga. Shallow forms may ionise in a larger cell, and are commonest in films with little Ga. We found no measured thermodynamic level or formation energy of this defect in an amorphous film, so those and their trends with composition are unchecked. HSE06's gap of amorphous InGaZnO₄ is 21% under measured ones, and DD-PBE0's and HISS's are 8 to 9% over."], "members": [{"member": "5.84 g/cm³, cooled at 10 K/ps", "note": "Over 15 of 16 sites, with a standard error of about 0.12.", "r²SCAN": 3.93, "HSE06": 3.81, "DD-PBE0": 3.82, "HISS": 4.03, "HSE06, relaxed": 3.81}, {"member": "5.53 g/cm³, cooled at 10 K/ps", "note": "Over 7 of 8 sites, with a standard error of about 0.17.", "r²SCAN": 3.5, "HSE06": 3.43, "DD-PBE0": 3.46, "HISS": 3.68, "HSE06, relaxed": 3.43}, {"member": "5.24 g/cm³, cooled at 10 K/ps", "note": "Over 8 of 8 sites, with a standard error of about 0.11.", "r²SCAN": 3.84, "HSE06": 3.79, "DD-PBE0": 3.85, "HISS": 4.06, "HSE06, relaxed": 3.79}, {"member": "4.75 g/cm³, cooled at 10 K/ps", "note": "Over 8 of 8 sites, with a standard error of about 0.16.", "r²SCAN": 3.59, "HSE06": 3.47, "DD-PBE0": 3.5, "HISS": 3.66, "HSE06, relaxed": 3.46}], "agreement": {"margin": 0.24, "all methods": {"on_each_member's_sign": {"agree": 4, "disagree": 0}, "on_each_pair's_order": {"agree": 4, "disagree": 0, "too_close_to_tell": 2}}, "HSE06 against r²SCAN": {"on_each_member's_sign": {"agree": 4, "disagree": 0}, "on_each_pair's_order": {"agree": 4, "disagree": 0, "too_close_to_tell": 2}, "mean_difference": -0.09, "mean_absolute_difference_as_percent_of_the_mean_size": 2.4, "mean_absolute_difference_in_changes_between_members_as_percent_of_their_mean_size": 16.9}, "DD-PBE0 against r²SCAN": {"on_each_member's_sign": {"agree": 4, "disagree": 0}, "on_each_pair's_order": {"agree": 4, "disagree": 0, "too_close_to_tell": 2}, "mean_difference": -0.0575, "mean_absolute_difference_as_percent_of_the_mean_size": 1.7, "mean_absolute_difference_in_changes_between_members_as_percent_of_their_mean_size": 26.6}, "HISS against r²SCAN": {"on_each_member's_sign": {"agree": 4, "disagree": 0}, "on_each_pair's_order": {"agree": 4, "disagree": 0, "too_close_to_tell": 2}, "mean_difference": 0.143, "mean_absolute_difference_as_percent_of_the_mean_size": 3.8, "mean_absolute_difference_in_changes_between_members_as_percent_of_their_mean_size": 34.4}, "HSE06, relaxed against r²SCAN": {"on_each_member's_sign": {"agree": 4, "disagree": 0}, "on_each_pair's_order": {"agree": 4, "disagree": 0, "too_close_to_tell": 2}, "mean_difference": -0.0925, "mean_absolute_difference_as_percent_of_the_mean_size": 2.5, "mean_absolute_difference_in_changes_between_members_as_percent_of_their_mean_size": 18.8}}}, {"quantity": "the mean over sites of the energy of filling the same site's vacancy from H₂, from charge 0 to 0, for each H and with electrons at the conduction edge, in eV", "methods_and_checks": ["Plane-wave PAW DFT, in periodic amorphous cells of about 72 metal atoms that a learned potential quenched and r²SCAN relaxed. r²SCAN found the structures, and the hybrids are single points there. DD-PBE0 has 1/ε∞ of exact exchange, and HISS is a double range-separated hybrid. \"HSE06, relaxed\" is no single point, but has each structure converged again in HSE06. At each charge DFT relaxed starting structures about the site, and for a full shell that stayed there a learned potential proposed more. The lowest form at the site was taken, which needn't be the lowest in the cell. Where hops were searched, it then settled, step by step, into any lower minimum that it reaches with its electrons kept, either over less than 0.2 eV or, if that minimum is no hop away, by a way no higher than its lowest hop. Values are for the settled form unless they say otherwise. At charge 0 only forms with both H on metals were searched, and others may lie lower. At +2, which was searched less widely, the pair is H₂, or one H on metal with a hydroxyl near it. A formation energy has the Fermi level at the conduction edge, counts O from ½O₂ and H from ½H₂ at rest, and has Kumagai and Oba's correction for a charge's images. A level (q/q′) is the Fermi level at which those charges tie. Levels are counted from the same method's conduction edge in the perfect cell, with its atoms at rest, so a negative one is in the gap and a positive one in the band. A site that has no such form, as one that traps nothing, has no value. Two sites of a cell that give the same values, as where they lead to one form, count once. The methods share their sites, so they can agree on a difference that is only the sites' scatter, and the margin is only about one standard error of a difference. From each method's conduction edge, 29 levels lay on average 0.57 eV higher in r²SCAN than in the RPA with G₀W₀'s edge, and 0.40 higher in HSE06 (19 and 14% of G₀W₀'s gap). DD-PBE0's and HISS's differed from the RPA's by 2 and 5% of it (root mean squares), though their gaps are 17% wider. In a larger sample r²SCAN's offset from the RPA was about 60% greater in Ga₂O₃ than in In-rich films, and HSE06's 35% (from seven and eight levels), so both probably understate a fall in levels with Ga. Shallow forms may ionise in a larger cell, and are commonest in films with little Ga. We found no measured thermodynamic level or formation energy of this defect in an amorphous film, so those and their trends with composition are unchecked. HSE06's gap of amorphous InGaZnO₄ is 21% under measured ones, and DD-PBE0's and HISS's are 8 to 9% over."], "members": [{"member": "5.84 g/cm³, cooled at 10 K/ps", "note": "Over 14 of 16 sites, with a standard error of about 0.05.", "r²SCAN": 0.14, "HSE06": 0.18, "DD-PBE0": 0.16, "HISS": 0.07, "HSE06, relaxed": 0.18}, {"member": "5.53 g/cm³, cooled at 10 K/ps", "note": "Over 7 of 8 sites, with a standard error of about 0.13.", "r²SCAN": 0.12, "HSE06": 0.15, "DD-PBE0": 0.12, "HISS": 0.05, "HSE06, relaxed": 0.15}, {"member": "5.24 g/cm³, cooled at 10 K/ps", "note": "Over 8 of 8 sites, with a standard error of about 0.07.", "r²SCAN": 0.03, "HSE06": 0.06, "DD-PBE0": 0.03, "HISS": -0.04, "HSE06, relaxed": 0.07}, {"member": "4.75 g/cm³, cooled at 10 K/ps", "note": "Over 7 of 8 sites, with a standard error of about 0.08.", "r²SCAN": 0.1, "HSE06": 0.12, "DD-PBE0": 0.05, "HISS": 0.0, "HSE06, relaxed": 0.12}], "agreement": {"margin": 0.18, "all methods": {"on_each_member's_sign": {"agree": 0, "disagree": 0, "too_close_to_tell": 4}, "on_each_pair's_order": {"agree": 0, "disagree": 0, "too_close_to_tell": 6}}, "HSE06 against r²SCAN": {"on_each_member's_sign": {"agree": 0, "disagree": 0, "too_close_to_tell": 4}, "on_each_pair's_order": {"agree": 0, "disagree": 0, "too_close_to_tell": 6}, "mean_difference": 0.03, "mean_absolute_difference_as_percent_of_the_mean_size": null, "mean_absolute_difference_in_changes_between_members_as_percent_of_their_mean_size": null}, "DD-PBE0 against r²SCAN": {"on_each_member's_sign": {"agree": 0, "disagree": 0, "too_close_to_tell": 4}, "on_each_pair's_order": {"agree": 0, "disagree": 0, "too_close_to_tell": 6}, "mean_difference": -0.0075, "mean_absolute_difference_as_percent_of_the_mean_size": null, "mean_absolute_difference_in_changes_between_members_as_percent_of_their_mean_size": null}, "HISS against r²SCAN": {"on_each_member's_sign": {"agree": 0, "disagree": 0, "too_close_to_tell": 4}, "on_each_pair's_order": {"agree": 0, "disagree": 0, "too_close_to_tell": 6}, "mean_difference": -0.0775, "mean_absolute_difference_as_percent_of_the_mean_size": null, "mean_absolute_difference_in_changes_between_members_as_percent_of_their_mean_size": null}, "HSE06, relaxed against r²SCAN": {"on_each_member's_sign": {"agree": 0, "disagree": 0, "too_close_to_tell": 4}, "on_each_pair's_order": {"agree": 0, "disagree": 0, "too_close_to_tell": 6}, "mean_difference": 0.0325, "mean_absolute_difference_as_percent_of_the_mean_size": null, "mean_absolute_difference_in_changes_between_members_as_percent_of_their_mean_size": null}}}, {"quantity": "the mean over sites of the energy of filling the same site's vacancy from H₂, from charge +2 to 0, for each H and with electrons at the conduction edge, in eV", "methods_and_checks": ["Plane-wave PAW DFT, in periodic amorphous cells of about 72 metal atoms that a learned potential quenched and r²SCAN relaxed. r²SCAN found the structures, and the hybrids are single points there. DD-PBE0 has 1/ε∞ of exact exchange, and HISS is a double range-separated hybrid. \"HSE06, relaxed\" is no single point, but has each structure converged again in HSE06. At each charge DFT relaxed starting structures about the site, and for a full shell that stayed there a learned potential proposed more. The lowest form at the site was taken, which needn't be the lowest in the cell. Where hops were searched, it then settled, step by step, into any lower minimum that it reaches with its electrons kept, either over less than 0.2 eV or, if that minimum is no hop away, by a way no higher than its lowest hop. Values are for the settled form unless they say otherwise. At charge 0 only forms with both H on metals were searched, and others may lie lower. At +2, which was searched less widely, the pair is H₂, or one H on metal with a hydroxyl near it. A formation energy has the Fermi level at the conduction edge, counts O from ½O₂ and H from ½H₂ at rest, and has Kumagai and Oba's correction for a charge's images. A level (q/q′) is the Fermi level at which those charges tie. Levels are counted from the same method's conduction edge in the perfect cell, with its atoms at rest, so a negative one is in the gap and a positive one in the band. A site that has no such form, as one that traps nothing, has no value. Two sites of a cell that give the same values, as where they lead to one form, count once. The methods share their sites, so they can agree on a difference that is only the sites' scatter, and the margin is only about one standard error of a difference. From each method's conduction edge, 29 levels lay on average 0.57 eV higher in r²SCAN than in the RPA with G₀W₀'s edge, and 0.40 higher in HSE06 (19 and 14% of G₀W₀'s gap). DD-PBE0's and HISS's differed from the RPA's by 2 and 5% of it (root mean squares), though their gaps are 17% wider. In a larger sample r²SCAN's offset from the RPA was about 60% greater in Ga₂O₃ than in In-rich films, and HSE06's 35% (from seven and eight levels), so both probably understate a fall in levels with Ga. Shallow forms may ionise in a larger cell, and are commonest in films with little Ga. We found no measured thermodynamic level or formation energy of this defect in an amorphous film, so those and their trends with composition are unchecked. HSE06's gap of amorphous InGaZnO₄ is 21% under measured ones, and DD-PBE0's and HISS's are 8 to 9% over."], "members": [{"member": "5.84 g/cm³, cooled at 10 K/ps", "note": "Over 14 of 16 sites, with a standard error of about 0.06.", "r²SCAN": 0.24, "HSE06": 0.07, "DD-PBE0": -0.35, "HISS": -0.36, "HSE06, relaxed": 0.04}, {"member": "5.53 g/cm³, cooled at 10 K/ps", "note": "Over 7 of 8 sites, with a standard error of about 0.15.", "r²SCAN": 0.28, "HSE06": 0.08, "DD-PBE0": -0.4, "HISS": -0.33, "HSE06, relaxed": 0.05}, {"member": "5.24 g/cm³, cooled at 10 K/ps", "note": "Over 8 of 8 sites, with a standard error of about 0.10.", "r²SCAN": -0.02, "HSE06": -0.17, "DD-PBE0": -0.71, "HISS": -0.55, "HSE06, relaxed": -0.21}, {"member": "4.75 g/cm³, cooled at 10 K/ps", "note": "Over 7 of 8 sites, with a standard error of about 0.14.", "r²SCAN": -0.12, "HSE06": -0.32, "DD-PBE0": -0.98, "HISS": -0.7, "HSE06, relaxed": -0.35}], "agreement": {"margin": 0.21, "all methods": {"on_each_member's_sign": {"agree": 0, "disagree": 2, "too_close_to_tell": 2}, "on_each_pair's_order": {"agree": 3, "disagree": 0, "too_close_to_tell": 3}}, "HSE06 against r²SCAN": {"on_each_member's_sign": {"agree": 0, "disagree": 0, "too_close_to_tell": 4}, "on_each_pair's_order": {"agree": 4, "disagree": 0, "too_close_to_tell": 2}, "mean_difference": -0.18, "mean_absolute_difference_as_percent_of_the_mean_size": null, "mean_absolute_difference_in_changes_between_members_as_percent_of_their_mean_size": 12.3}, "DD-PBE0 against r²SCAN": {"on_each_member's_sign": {"agree": 0, "disagree": 2, "too_close_to_tell": 2}, "on_each_pair's_order": {"agree": 4, "disagree": 0, "too_close_to_tell": 2}, "mean_difference": -0.705, "mean_absolute_difference_as_percent_of_the_mean_size": null, "mean_absolute_difference_in_changes_between_members_as_percent_of_their_mean_size": 56.2}, "HISS against r²SCAN": {"on_each_member's_sign": {"agree": 0, "disagree": 2, "too_close_to_tell": 2}, "on_each_pair's_order": {"agree": 3, "disagree": 0, "too_close_to_tell": 3}, "mean_difference": -0.58, "mean_absolute_difference_as_percent_of_the_mean_size": null, "mean_absolute_difference_in_changes_between_members_as_percent_of_their_mean_size": 17.8}, "HSE06, relaxed against r²SCAN": {"on_each_member's_sign": {"agree": 0, "disagree": 0, "too_close_to_tell": 4}, "on_each_pair's_order": {"agree": 4, "disagree": 0, "too_close_to_tell": 2}, "mean_difference": -0.212, "mean_absolute_difference_as_percent_of_the_mean_size": null, "mean_absolute_difference_in_changes_between_members_as_percent_of_their_mean_size": 10.3}}}, {"quantity": "the mean over sites of the barrier of the lowest hop found at charge 0 (from two H on metals to one H on metal and a hydroxyl), in eV", "methods_and_checks": ["Plane-wave PAW DFT, in periodic amorphous cells of about 72 metal atoms that a learned potential quenched and r²SCAN relaxed. r²SCAN found the structures, and the hybrids are single points there. DD-PBE0 has 1/ε∞ of exact exchange, and HISS is a double range-separated hybrid. \"HSE06, relaxed\" is no single point, but has each structure converged again in HSE06. At each charge DFT relaxed starting structures about the site, and for a full shell that stayed there a learned potential proposed more. The lowest form at the site was taken, which needn't be the lowest in the cell. Where hops were searched, it then settled, step by step, into any lower minimum that it reaches with its electrons kept, either over less than 0.2 eV or, if that minimum is no hop away, by a way no higher than its lowest hop. Values are for the settled form unless they say otherwise. At charge 0 only forms with both H on metals were searched, and others may lie lower. At +2, which was searched less widely, the pair is H₂, or one H on metal with a hydroxyl near it. A hop moves an O or H by over 1.5 Å to another site, or changes what an H is bonded to. It keeps any trapped electrons at every minimum and saddle on its way, and in r²SCAN has a barrier back of at least 0.15 eV. Its barrier is r²SCAN's highest saddle over the start, with no zero-point energy or correction for images. Where it has several, those within 0.1 eV of that one were tested too, and some lower ones, as where its prefactor is large. Its rate adds the waiting time over any of them that lengthens the wait by a quarter or more in some method. An untested one may still be the slowest. A rate is along that one way, and counts no time in any minimum but the start. A hop's end may fall further. A single hop may be undone, so these aren't the activation energies of diffusion. A hop is a site's lowest of its sort in r²SCAN, even where the defect would sooner ionise. A site has no value where none of that sort was converged, and may have none where its search suggests a lower one, so those that have one needn't be typical. Nor has it one in a method in which the hop is shallow, with a filled level at its start or a counted saddle over the conduction edge or within 0.3 eV of it. Two sites of a cell that give the same values, as where they lead to one form, count once. The methods share their sites, so they can agree on a difference that is only the sites' scatter, and the margin is only about one standard error of a difference. Against the RPA at the same structures, 36 barriers of defects with H were on average 12% lower in r²SCAN, and 7 to 8% in HSE06 and DD-PBE0, while HISS's scattered by 12%. For 24 of bare vacancies, the root mean square difference was 5% in HSE06 and DD-PBE0, 10% in r²SCAN and 14% in HISS. Converged again in cells eight times as large, in r²SCAN at the lower cutoff, 61 barriers moved by 0.10 eV (root mean square; 12% of their mean), and most where the defect rearranges the film widely. Nine more had saddles whose filled level lay over r²SCAN's conduction edge or within 0.3 eV of it, and at least four of those ionised. Even with their electrons kept at the defect, the nine fell by 25% on average (17% in HSE06 at those structures), and two by over 75%. We found no measured barrier or rate that is known to be this defect's, so these values are unchecked. Models of films' anneals and transistors' drift that were built on like calculations have missed their tests against measurements."], "members": [{"member": "5.84 g/cm³, cooled at 10 K/ps", "note": "Over 11 of 16 sites, with a standard error of about 0.10.", "r²SCAN": 1.23, "HSE06": 1.3, "DD-PBE0": 1.34, "HISS": 1.54, "HSE06, relaxed": 1.3}, {"member": "5.53 g/cm³, cooled at 10 K/ps", "note": "Over 6 of 8 sites, with a standard error of about 0.28.", "r²SCAN": 1.54, "HSE06": 1.65, "DD-PBE0": 1.73, "HISS": 1.97, "HSE06, relaxed": 1.65}, {"member": "5.24 g/cm³, cooled at 10 K/ps", "note": "Over 6 of 8 sites, with a standard error of about 0.14.", "r²SCAN": 1.64, "HSE06": 1.7, "DD-PBE0": 1.77, "HISS": 1.91, "HSE06, relaxed": 1.68}, {"member": "4.75 g/cm³, cooled at 10 K/ps", "note": "Over 7 of 8 sites, with a standard error of about 0.15. In r²SCAN the hop is shallow at 3 of them, where a larger cell would probably lower its barrier.", "HSE06": 1.44, "DD-PBE0": 1.57, "HISS": 1.71, "HSE06, relaxed": 1.44}], "agreement": {"margin": 0.39, "all methods": {"on_each_member's_sign": {"agree": 4, "disagree": 0}, "on_each_pair's_order": {"agree": 0, "disagree": 0, "too_close_to_tell": 6}}, "DD-PBE0 against HSE06": {"on_each_member's_sign": {"agree": 4, "disagree": 0}, "on_each_pair's_order": {"agree": 1, "disagree": 0, "too_close_to_tell": 5}, "mean_difference": 0.08, "mean_absolute_difference_as_percent_of_the_mean_size": 5.3, "mean_absolute_difference_in_changes_between_members_as_percent_of_their_mean_size": null}, "HISS against HSE06": {"on_each_member's_sign": {"agree": 4, "disagree": 0}, "on_each_pair's_order": {"agree": 0, "disagree": 0, "too_close_to_tell": 6}, "mean_difference": 0.26, "mean_absolute_difference_as_percent_of_the_mean_size": 17.1, "mean_absolute_difference_in_changes_between_members_as_percent_of_their_mean_size": null}, "HSE06, relaxed against HSE06": {"on_each_member's_sign": {"agree": 4, "disagree": 0}, "on_each_pair's_order": {"agree": 0, "disagree": 0, "too_close_to_tell": 6}, "mean_difference": -0.005, "mean_absolute_difference_as_percent_of_the_mean_size": 0.3, "mean_absolute_difference_in_changes_between_members_as_percent_of_their_mean_size": null}, "r²SCAN against HSE06": {"on_each_member's_sign": {"agree": 3, "disagree": 0}, "on_each_pair's_order": {"agree": 1, "disagree": 0, "too_close_to_tell": 2}, "mean_difference": -0.08, "mean_absolute_difference_as_percent_of_the_mean_size": 5.2, "mean_absolute_difference_in_changes_between_members_as_percent_of_their_mean_size": null}}}, {"quantity": "the mean over sites of log10 of the rate per second of the lowest hop found at charge 0 (from two H on metals to one H on metal and a hydroxyl), at 400 °C", "methods_and_checks": ["Plane-wave PAW DFT, in periodic amorphous cells of about 72 metal atoms that a learned potential quenched and r²SCAN relaxed. r²SCAN found the structures, and the hybrids are single points there. DD-PBE0 has 1/ε∞ of exact exchange, and HISS is a double range-separated hybrid. \"HSE06, relaxed\" is no single point, but has each structure converged again in HSE06. At each charge DFT relaxed starting structures about the site, and for a full shell that stayed there a learned potential proposed more. The lowest form at the site was taken, which needn't be the lowest in the cell. Where hops were searched, it then settled, step by step, into any lower minimum that it reaches with its electrons kept, either over less than 0.2 eV or, if that minimum is no hop away, by a way no higher than its lowest hop. Values are for the settled form unless they say otherwise. At charge 0 only forms with both H on metals were searched, and others may lie lower. At +2, which was searched less widely, the pair is H₂, or one H on metal with a hydroxyl near it. A hop moves an O or H by over 1.5 Å to another site, or changes what an H is bonded to. It keeps any trapped electrons at every minimum and saddle on its way, and in r²SCAN has a barrier back of at least 0.15 eV. Its barrier is r²SCAN's highest saddle over the start, with no zero-point energy or correction for images. Where it has several, those within 0.1 eV of that one were tested too, and some lower ones, as where its prefactor is large. Its rate adds the waiting time over any of them that lengthens the wait by a quarter or more in some method. An untested one may still be the slowest. A rate is along that one way, and counts no time in any minimum but the start. A hop's end may fall further. A single hop may be undone, so these aren't the activation energies of diffusion. A hop is a site's lowest of its sort in r²SCAN, even where the defect would sooner ionise. A site has no value where none of that sort was converged, and may have none where its search suggests a lower one, so those that have one needn't be typical. Nor has it one in a method in which the hop is shallow, with a filled level at its start or a counted saddle over the conduction edge or within 0.3 eV of it. Rates are from harmonic transition-state theory with quantum modes and no thermal expansion, times Skodje and Truhlar's tunnelling factor for a parabolic barrier. A prefactor is one saddle's rate divided by exp(−barrier/kT), so it includes the zero-point energy, which the barrier leaves out. Every method's rate has r²SCAN's prefactor, in which any other mode within 15 cm⁻¹ of zero counts as 15. Two sites of a cell that give the same values, as where they lead to one form, count once. The methods share their sites, so they can agree on a difference that is only the sites' scatter, and the margin is only about one standard error of a difference. Against the RPA at the same structures, 36 barriers of defects with H were on average 12% lower in r²SCAN, and 7 to 8% in HSE06 and DD-PBE0, while HISS's scattered by 12%. For 24 of bare vacancies, the root mean square difference was 5% in HSE06 and DD-PBE0, 10% in r²SCAN and 14% in HISS. Converged again in cells eight times as large, in r²SCAN at the lower cutoff, 61 barriers moved by 0.10 eV (root mean square; 12% of their mean), and most where the defect rearranges the film widely. Nine more had saddles whose filled level lay over r²SCAN's conduction edge or within 0.3 eV of it, and at least four of those ionised. Even with their electrons kept at the defect, the nine fell by 25% on average (17% in HSE06 at those structures), and two by over 75%. We found no measured barrier or rate that is known to be this defect's, so these values are unchecked. Models of films' anneals and transistors' drift that were built on like calculations have missed their tests against measurements."], "members": [{"member": "5.84 g/cm³, cooled at 10 K/ps", "note": "Over 11 of 16 sites, with a standard error of about 0.65.", "r²SCAN": 5.0, "HSE06": 4.5, "DD-PBE0": 4.2, "HISS": 2.7, "HSE06, relaxed": 4.5}, {"member": "5.53 g/cm³, cooled at 10 K/ps", "note": "Over 6 of 8 sites, with a standard error of about 1.91.", "r²SCAN": 2.7, "HSE06": 1.9, "DD-PBE0": 1.3, "HISS": -0.5, "HSE06, relaxed": 1.9}, {"member": "5.24 g/cm³, cooled at 10 K/ps", "note": "Over 5 of 8 sites, with a standard error of about 1.30.", "r²SCAN": 2.2, "HSE06": 1.9, "DD-PBE0": 1.3, "HISS": 0.3, "HSE06, relaxed": 2.0}, {"member": "4.75 g/cm³, cooled at 10 K/ps", "note": "Over 7 of 8 sites, with a standard error of about 0.97. In r²SCAN the hop is shallow at 3 of them, where a larger cell would probably lower its barrier.", "HSE06": 3.3, "DD-PBE0": 2.2, "HISS": 1.2, "HSE06, relaxed": 3.2}], "agreement": {"margin": 2.7, "all methods": {"on_each_member's_sign": {"agree": 0, "disagree": 0, "too_close_to_tell": 4}, "on_each_pair's_order": {"agree": 0, "disagree": 0, "too_close_to_tell": 6}}, "DD-PBE0 against HSE06": {"on_each_member's_sign": {"agree": 1, "disagree": 0, "too_close_to_tell": 3}, "on_each_pair's_order": {"agree": 0, "disagree": 0, "too_close_to_tell": 6}, "mean_difference": -0.65, "mean_absolute_difference_as_percent_of_the_mean_size": 22.4, "mean_absolute_difference_in_changes_between_members_as_percent_of_their_mean_size": null}, "HISS against HSE06": {"on_each_member's_sign": {"agree": 0, "disagree": 0, "too_close_to_tell": 4}, "on_each_pair's_order": {"agree": 0, "disagree": 0, "too_close_to_tell": 6}, "mean_difference": -1.97, "mean_absolute_difference_as_percent_of_the_mean_size": 68.1, "mean_absolute_difference_in_changes_between_members_as_percent_of_their_mean_size": null}, "HSE06, relaxed against HSE06": {"on_each_member's_sign": {"agree": 2, "disagree": 0, "too_close_to_tell": 2}, "on_each_pair's_order": {"agree": 0, "disagree": 0, "too_close_to_tell": 6}, "mean_difference": 0.0, "mean_absolute_difference_as_percent_of_the_mean_size": 1.7, "mean_absolute_difference_in_changes_between_members_as_percent_of_their_mean_size": null}, "r²SCAN against HSE06": {"on_each_member's_sign": {"agree": 1, "disagree": 0, "too_close_to_tell": 2}, "on_each_pair's_order": {"agree": 0, "disagree": 0, "too_close_to_tell": 3}, "mean_difference": 0.533, "mean_absolute_difference_as_percent_of_the_mean_size": 19.3, "mean_absolute_difference_in_changes_between_members_as_percent_of_their_mean_size": null}}}, {"quantity": "the mean over sites of the barrier of the lowest hop found at charge 0 (H moves among the metals), in eV", "methods_and_checks": ["Plane-wave PAW DFT, in periodic amorphous cells of about 72 metal atoms that a learned potential quenched and r²SCAN relaxed. r²SCAN found the structures, and the hybrids are single points there. DD-PBE0 has 1/ε∞ of exact exchange, and HISS is a double range-separated hybrid. \"HSE06, relaxed\" is no single point, but has each structure converged again in HSE06. At each charge DFT relaxed starting structures about the site, and for a full shell that stayed there a learned potential proposed more. The lowest form at the site was taken, which needn't be the lowest in the cell. Where hops were searched, it then settled, step by step, into any lower minimum that it reaches with its electrons kept, either over less than 0.2 eV or, if that minimum is no hop away, by a way no higher than its lowest hop. Values are for the settled form unless they say otherwise. At charge 0 only forms with both H on metals were searched, and others may lie lower. At +2, which was searched less widely, the pair is H₂, or one H on metal with a hydroxyl near it. A hop moves an O or H by over 1.5 Å to another site, or changes what an H is bonded to. It keeps any trapped electrons at every minimum and saddle on its way, and in r²SCAN has a barrier back of at least 0.15 eV. Its barrier is r²SCAN's highest saddle over the start, with no zero-point energy or correction for images. Where it has several, those within 0.1 eV of that one were tested too, and some lower ones, as where its prefactor is large. Its rate adds the waiting time over any of them that lengthens the wait by a quarter or more in some method. An untested one may still be the slowest. A rate is along that one way, and counts no time in any minimum but the start. A hop's end may fall further. A single hop may be undone, so these aren't the activation energies of diffusion. A hop is a site's lowest of its sort in r²SCAN, even where the defect would sooner ionise. A site has no value where none of that sort was converged, and may have none where its search suggests a lower one, so those that have one needn't be typical. Nor has it one in a method in which the hop is shallow, with a filled level at its start or a counted saddle over the conduction edge or within 0.3 eV of it. Two sites of a cell that give the same values, as where they lead to one form, count once. The methods share their sites, so they can agree on a difference that is only the sites' scatter, and the margin is only about one standard error of a difference. Against the RPA at the same structures, 36 barriers of defects with H were on average 12% lower in r²SCAN, and 7 to 8% in HSE06 and DD-PBE0, while HISS's scattered by 12%. For 24 of bare vacancies, the root mean square difference was 5% in HSE06 and DD-PBE0, 10% in r²SCAN and 14% in HISS. Converged again in cells eight times as large, in r²SCAN at the lower cutoff, 61 barriers moved by 0.10 eV (root mean square; 12% of their mean), and most where the defect rearranges the film widely. Nine more had saddles whose filled level lay over r²SCAN's conduction edge or within 0.3 eV of it, and at least four of those ionised. Even with their electrons kept at the defect, the nine fell by 25% on average (17% in HSE06 at those structures), and two by over 75%. We found no measured barrier or rate that is known to be this defect's, so these values are unchecked. Models of films' anneals and transistors' drift that were built on like calculations have missed their tests against measurements."], "members": [{"member": "5.84 g/cm³, cooled at 10 K/ps", "note": "Over 13 of 16 sites, with a standard error of about 0.13.", "r²SCAN": 0.76, "HSE06": 0.77, "DD-PBE0": 0.78, "HISS": 0.83, "HSE06, relaxed": 0.77}, {"member": "5.53 g/cm³, cooled at 10 K/ps", "note": "Over 8 of 8 sites, with a standard error of about 0.17.", "r²SCAN": 0.88, "HSE06": 0.86, "DD-PBE0": 0.86, "HISS": 0.87}, {"member": "5.24 g/cm³, cooled at 10 K/ps", "note": "Over 7 of 8 sites, with a standard error of about 0.15.", "r²SCAN": 0.77, "HSE06": 0.77, "DD-PBE0": 0.79, "HISS": 0.85, "HSE06, relaxed": 0.77}, {"member": "4.75 g/cm³, cooled at 10 K/ps", "note": "Over 8 of 8 sites, with a standard error of about 0.10.", "r²SCAN": 0.73, "HSE06": 0.75, "DD-PBE0": 0.77, "HISS": 0.81, "HSE06, relaxed": 0.75}], "agreement": {"margin": 0.23, "all methods": {"on_each_member's_sign": {"agree": 4, "disagree": 0}, "on_each_pair's_order": {"agree": 0, "disagree": 0, "too_close_to_tell": 6}}, "HSE06 against r²SCAN": {"on_each_member's_sign": {"agree": 4, "disagree": 0}, "on_each_pair's_order": {"agree": 0, "disagree": 0, "too_close_to_tell": 6}, "mean_difference": 0.0025, "mean_absolute_difference_as_percent_of_the_mean_size": 1.6, "mean_absolute_difference_in_changes_between_members_as_percent_of_their_mean_size": null}, "DD-PBE0 against r²SCAN": {"on_each_member's_sign": {"agree": 4, "disagree": 0}, "on_each_pair's_order": {"agree": 0, "disagree": 0, "too_close_to_tell": 6}, "mean_difference": 0.015, "mean_absolute_difference_as_percent_of_the_mean_size": 3.2, "mean_absolute_difference_in_changes_between_members_as_percent_of_their_mean_size": null}, "HISS against r²SCAN": {"on_each_member's_sign": {"agree": 4, "disagree": 0}, "on_each_pair's_order": {"agree": 0, "disagree": 0, "too_close_to_tell": 6}, "mean_difference": 0.055, "mean_absolute_difference_as_percent_of_the_mean_size": 7.6, "mean_absolute_difference_in_changes_between_members_as_percent_of_their_mean_size": null}, "HSE06, relaxed against r²SCAN": {"on_each_member's_sign": {"agree": 3, "disagree": 0}, "on_each_pair's_order": {"agree": 0, "disagree": 0, "too_close_to_tell": 3}, "mean_difference": 0.01, "mean_absolute_difference_as_percent_of_the_mean_size": 1.3, "mean_absolute_difference_in_changes_between_members_as_percent_of_their_mean_size": null}}}, {"quantity": "the mean over sites of log10 of the rate per second of the lowest hop found at charge 0 (H moves among the metals), at 400 °C", "methods_and_checks": ["Plane-wave PAW DFT, in periodic amorphous cells of about 72 metal atoms that a learned potential quenched and r²SCAN relaxed. r²SCAN found the structures, and the hybrids are single points there. DD-PBE0 has 1/ε∞ of exact exchange, and HISS is a double range-separated hybrid. \"HSE06, relaxed\" is no single point, but has each structure converged again in HSE06. At each charge DFT relaxed starting structures about the site, and for a full shell that stayed there a learned potential proposed more. The lowest form at the site was taken, which needn't be the lowest in the cell. Where hops were searched, it then settled, step by step, into any lower minimum that it reaches with its electrons kept, either over less than 0.2 eV or, if that minimum is no hop away, by a way no higher than its lowest hop. Values are for the settled form unless they say otherwise. At charge 0 only forms with both H on metals were searched, and others may lie lower. At +2, which was searched less widely, the pair is H₂, or one H on metal with a hydroxyl near it. A hop moves an O or H by over 1.5 Å to another site, or changes what an H is bonded to. It keeps any trapped electrons at every minimum and saddle on its way, and in r²SCAN has a barrier back of at least 0.15 eV. Its barrier is r²SCAN's highest saddle over the start, with no zero-point energy or correction for images. Where it has several, those within 0.1 eV of that one were tested too, and some lower ones, as where its prefactor is large. Its rate adds the waiting time over any of them that lengthens the wait by a quarter or more in some method. An untested one may still be the slowest. A rate is along that one way, and counts no time in any minimum but the start. A hop's end may fall further. A single hop may be undone, so these aren't the activation energies of diffusion. A hop is a site's lowest of its sort in r²SCAN, even where the defect would sooner ionise. A site has no value where none of that sort was converged, and may have none where its search suggests a lower one, so those that have one needn't be typical. Nor has it one in a method in which the hop is shallow, with a filled level at its start or a counted saddle over the conduction edge or within 0.3 eV of it. Rates are from harmonic transition-state theory with quantum modes and no thermal expansion, times Skodje and Truhlar's tunnelling factor for a parabolic barrier. A prefactor is one saddle's rate divided by exp(−barrier/kT), so it includes the zero-point energy, which the barrier leaves out. Every method's rate has r²SCAN's prefactor, in which any other mode within 15 cm⁻¹ of zero counts as 15. Two sites of a cell that give the same values, as where they lead to one form, count once. The methods share their sites, so they can agree on a difference that is only the sites' scatter, and the margin is only about one standard error of a difference. Against the RPA at the same structures, 36 barriers of defects with H were on average 12% lower in r²SCAN, and 7 to 8% in HSE06 and DD-PBE0, while HISS's scattered by 12%. For 24 of bare vacancies, the root mean square difference was 5% in HSE06 and DD-PBE0, 10% in r²SCAN and 14% in HISS. Converged again in cells eight times as large, in r²SCAN at the lower cutoff, 61 barriers moved by 0.10 eV (root mean square; 12% of their mean), and most where the defect rearranges the film widely. Nine more had saddles whose filled level lay over r²SCAN's conduction edge or within 0.3 eV of it, and at least four of those ionised. Even with their electrons kept at the defect, the nine fell by 25% on average (17% in HSE06 at those structures), and two by over 75%. We found no measured barrier or rate that is known to be this defect's, so these values are unchecked. Models of films' anneals and transistors' drift that were built on like calculations have missed their tests against measurements."], "members": [{"member": "5.84 g/cm³, cooled at 10 K/ps", "note": "Over 13 of 16 sites, with a standard error of about 0.91.", "r²SCAN": 7.6, "HSE06": 7.5, "DD-PBE0": 7.4, "HISS": 7.0, "HSE06, relaxed": 7.5}, {"member": "5.53 g/cm³, cooled at 10 K/ps", "note": "Over 8 of 8 sites, with a standard error of about 1.39.", "r²SCAN": 6.3, "HSE06": 6.5, "DD-PBE0": 6.5, "HISS": 6.5}, {"member": "5.24 g/cm³, cooled at 10 K/ps", "note": "Over 7 of 8 sites, with a standard error of about 0.98.", "r²SCAN": 7.2, "HSE06": 7.2, "DD-PBE0": 7.1, "HISS": 6.6, "HSE06, relaxed": 7.2}, {"member": "4.75 g/cm³, cooled at 10 K/ps", "note": "Over 8 of 8 sites, with a standard error of about 0.62.", "r²SCAN": 7.9, "HSE06": 7.7, "DD-PBE0": 7.6, "HISS": 7.3, "HSE06, relaxed": 7.8}], "agreement": {"margin": 1.96, "all methods": {"on_each_member's_sign": {"agree": 4, "disagree": 0}, "on_each_pair's_order": {"agree": 0, "disagree": 0, "too_close_to_tell": 6}}, "HSE06 against r²SCAN": {"on_each_member's_sign": {"agree": 4, "disagree": 0}, "on_each_pair's_order": {"agree": 0, "disagree": 0, "too_close_to_tell": 6}, "mean_difference": -0.025, "mean_absolute_difference_as_percent_of_the_mean_size": 1.7, "mean_absolute_difference_in_changes_between_members_as_percent_of_their_mean_size": null}, "DD-PBE0 against r²SCAN": {"on_each_member's_sign": {"agree": 4, "disagree": 0}, "on_each_pair's_order": {"agree": 0, "disagree": 0, "too_close_to_tell": 6}, "mean_difference": -0.1, "mean_absolute_difference_as_percent_of_the_mean_size": 2.8, "mean_absolute_difference_in_changes_between_members_as_percent_of_their_mean_size": null}, "HISS against r²SCAN": {"on_each_member's_sign": {"agree": 4, "disagree": 0}, "on_each_pair's_order": {"agree": 0, "disagree": 0, "too_close_to_tell": 6}, "mean_difference": -0.4, "mean_absolute_difference_as_percent_of_the_mean_size": 6.9, "mean_absolute_difference_in_changes_between_members_as_percent_of_their_mean_size": null}, "HSE06, relaxed against r²SCAN": {"on_each_member's_sign": {"agree": 3, "disagree": 0}, "on_each_pair's_order": {"agree": 0, "disagree": 0, "too_close_to_tell": 3}, "mean_difference": -0.0667, "mean_absolute_difference_as_percent_of_the_mean_size": 0.9, "mean_absolute_difference_in_changes_between_members_as_percent_of_their_mean_size": null}}}, {"quantity": "the mean over sites of the barrier of the lowest hop found at charge 0 (from two H on metals to H₂), in eV", "methods_and_checks": ["Plane-wave PAW DFT, in periodic amorphous cells of about 72 metal atoms that a learned potential quenched and r²SCAN relaxed. r²SCAN found the structures, and the hybrids are single points there. DD-PBE0 has 1/ε∞ of exact exchange, and HISS is a double range-separated hybrid. \"HSE06, relaxed\" is no single point, but has each structure converged again in HSE06. At each charge DFT relaxed starting structures about the site, and for a full shell that stayed there a learned potential proposed more. The lowest form at the site was taken, which needn't be the lowest in the cell. Where hops were searched, it then settled, step by step, into any lower minimum that it reaches with its electrons kept, either over less than 0.2 eV or, if that minimum is no hop away, by a way no higher than its lowest hop. Values are for the settled form unless they say otherwise. At charge 0 only forms with both H on metals were searched, and others may lie lower. At +2, which was searched less widely, the pair is H₂, or one H on metal with a hydroxyl near it. A hop moves an O or H by over 1.5 Å to another site, or changes what an H is bonded to. It keeps any trapped electrons at every minimum and saddle on its way, and in r²SCAN has a barrier back of at least 0.15 eV. Its barrier is r²SCAN's highest saddle over the start, with no zero-point energy or correction for images. Where it has several, those within 0.1 eV of that one were tested too, and some lower ones, as where its prefactor is large. Its rate adds the waiting time over any of them that lengthens the wait by a quarter or more in some method. An untested one may still be the slowest. A rate is along that one way, and counts no time in any minimum but the start. A hop's end may fall further. A single hop may be undone, so these aren't the activation energies of diffusion. A hop is a site's lowest of its sort in r²SCAN, even where the defect would sooner ionise. A site has no value where none of that sort was converged, and may have none where its search suggests a lower one, so those that have one needn't be typical. Nor has it one in a method in which the hop is shallow, with a filled level at its start or a counted saddle over the conduction edge or within 0.3 eV of it. Two sites of a cell that give the same values, as where they lead to one form, count once. The methods share their sites, so they can agree on a difference that is only the sites' scatter, and the margin is only about one standard error of a difference. Against the RPA at the same structures, 36 barriers of defects with H were on average 12% lower in r²SCAN, and 7 to 8% in HSE06 and DD-PBE0, while HISS's scattered by 12%. For 24 of bare vacancies, the root mean square difference was 5% in HSE06 and DD-PBE0, 10% in r²SCAN and 14% in HISS. Converged again in cells eight times as large, in r²SCAN at the lower cutoff, 61 barriers moved by 0.10 eV (root mean square; 12% of their mean), and most where the defect rearranges the film widely. Nine more had saddles whose filled level lay over r²SCAN's conduction edge or within 0.3 eV of it, and at least four of those ionised. Even with their electrons kept at the defect, the nine fell by 25% on average (17% in HSE06 at those structures), and two by over 75%. We found no measured barrier or rate that is known to be this defect's, so these values are unchecked. Models of films' anneals and transistors' drift that were built on like calculations have missed their tests against measurements."], "members": [{"member": "5.84 g/cm³, cooled at 10 K/ps", "note": "Over 13 of 16 sites, with a standard error of about 0.05. In r²SCAN the hop is shallow at 3 of them, where a larger cell would probably lower its barrier.", "HSE06": 1.31, "DD-PBE0": 1.36, "HISS": 1.49, "HSE06, relaxed": 1.31}, {"member": "5.53 g/cm³, cooled at 10 K/ps", "note": "Over 6 of 8 sites, with a standard error of about 0.14.", "r²SCAN": 1.33, "HSE06": 1.43, "DD-PBE0": 1.51, "HISS": 1.67, "HSE06, relaxed": 1.43}, {"member": "5.24 g/cm³, cooled at 10 K/ps", "note": "Over 8 of 8 sites, with a standard error of about 0.11.", "r²SCAN": 1.33, "HSE06": 1.4, "DD-PBE0": 1.47, "HISS": 1.58, "HSE06, relaxed": 1.4}, {"member": "4.75 g/cm³, cooled at 10 K/ps", "note": "Over 6 of 8 sites, with a standard error of about 0.12. In r²SCAN the hop is shallow at 2 of them, where a larger cell would probably lower its barrier.", "HSE06": 1.45, "DD-PBE0": 1.58, "HISS": 1.68, "HSE06, relaxed": 1.45}], "agreement": {"margin": 0.19, "all methods": {"on_each_member's_sign": {"agree": 4, "disagree": 0}, "on_each_pair's_order": {"agree": 0, "disagree": 0, "too_close_to_tell": 6}}, "DD-PBE0 against HSE06": {"on_each_member's_sign": {"agree": 4, "disagree": 0}, "on_each_pair's_order": {"agree": 0, "disagree": 0, "too_close_to_tell": 6}, "mean_difference": 0.0825, "mean_absolute_difference_as_percent_of_the_mean_size": 5.9, "mean_absolute_difference_in_changes_between_members_as_percent_of_their_mean_size": null}, "HISS against HSE06": {"on_each_member's_sign": {"agree": 4, "disagree": 0}, "on_each_pair's_order": {"agree": 0, "disagree": 0, "too_close_to_tell": 6}, "mean_difference": 0.208, "mean_absolute_difference_as_percent_of_the_mean_size": 14.8, "mean_absolute_difference_in_changes_between_members_as_percent_of_their_mean_size": null}, "HSE06, relaxed against HSE06": {"on_each_member's_sign": {"agree": 4, "disagree": 0}, "on_each_pair's_order": {"agree": 0, "disagree": 0, "too_close_to_tell": 6}, "mean_difference": 0.0, "mean_absolute_difference_as_percent_of_the_mean_size": 0.0, "mean_absolute_difference_in_changes_between_members_as_percent_of_their_mean_size": null}, "r²SCAN against HSE06": {"on_each_member's_sign": {"agree": 2, "disagree": 0}, "on_each_pair's_order": {"agree": 0, "disagree": 0, "too_close_to_tell": 1}, "mean_difference": -0.085, "mean_absolute_difference_as_percent_of_the_mean_size": 6.0, "mean_absolute_difference_in_changes_between_members_as_percent_of_their_mean_size": null}}}, {"quantity": "the mean over sites of log10 of the rate per second of the lowest hop found at charge 0 (from two H on metals to H₂), at 400 °C", "methods_and_checks": ["Plane-wave PAW DFT, in periodic amorphous cells of about 72 metal atoms that a learned potential quenched and r²SCAN relaxed. r²SCAN found the structures, and the hybrids are single points there. DD-PBE0 has 1/ε∞ of exact exchange, and HISS is a double range-separated hybrid. \"HSE06, relaxed\" is no single point, but has each structure converged again in HSE06. At each charge DFT relaxed starting structures about the site, and for a full shell that stayed there a learned potential proposed more. The lowest form at the site was taken, which needn't be the lowest in the cell. Where hops were searched, it then settled, step by step, into any lower minimum that it reaches with its electrons kept, either over less than 0.2 eV or, if that minimum is no hop away, by a way no higher than its lowest hop. Values are for the settled form unless they say otherwise. At charge 0 only forms with both H on metals were searched, and others may lie lower. At +2, which was searched less widely, the pair is H₂, or one H on metal with a hydroxyl near it. A hop moves an O or H by over 1.5 Å to another site, or changes what an H is bonded to. It keeps any trapped electrons at every minimum and saddle on its way, and in r²SCAN has a barrier back of at least 0.15 eV. Its barrier is r²SCAN's highest saddle over the start, with no zero-point energy or correction for images. Where it has several, those within 0.1 eV of that one were tested too, and some lower ones, as where its prefactor is large. Its rate adds the waiting time over any of them that lengthens the wait by a quarter or more in some method. An untested one may still be the slowest. A rate is along that one way, and counts no time in any minimum but the start. A hop's end may fall further. A single hop may be undone, so these aren't the activation energies of diffusion. A hop is a site's lowest of its sort in r²SCAN, even where the defect would sooner ionise. A site has no value where none of that sort was converged, and may have none where its search suggests a lower one, so those that have one needn't be typical. Nor has it one in a method in which the hop is shallow, with a filled level at its start or a counted saddle over the conduction edge or within 0.3 eV of it. Rates are from harmonic transition-state theory with quantum modes and no thermal expansion, times Skodje and Truhlar's tunnelling factor for a parabolic barrier. A prefactor is one saddle's rate divided by exp(−barrier/kT), so it includes the zero-point energy, which the barrier leaves out. Every method's rate has r²SCAN's prefactor, in which any other mode within 15 cm⁻¹ of zero counts as 15. Two sites of a cell that give the same values, as where they lead to one form, count once. The methods share their sites, so they can agree on a difference that is only the sites' scatter, and the margin is only about one standard error of a difference. Against the RPA at the same structures, 36 barriers of defects with H were on average 12% lower in r²SCAN, and 7 to 8% in HSE06 and DD-PBE0, while HISS's scattered by 12%. For 24 of bare vacancies, the root mean square difference was 5% in HSE06 and DD-PBE0, 10% in r²SCAN and 14% in HISS. Converged again in cells eight times as large, in r²SCAN at the lower cutoff, 61 barriers moved by 0.10 eV (root mean square; 12% of their mean), and most where the defect rearranges the film widely. Nine more had saddles whose filled level lay over r²SCAN's conduction edge or within 0.3 eV of it, and at least four of those ionised. Even with their electrons kept at the defect, the nine fell by 25% on average (17% in HSE06 at those structures), and two by over 75%. We found no measured barrier or rate that is known to be this defect's, so these values are unchecked. Models of films' anneals and transistors' drift that were built on like calculations have missed their tests against measurements."], "members": [{"member": "5.84 g/cm³, cooled at 10 K/ps", "note": "Over 13 of 16 sites, with a standard error of about 0.51. In r²SCAN the hop is shallow at 3 of them, where a larger cell would probably lower its barrier.", "HSE06": 3.8, "DD-PBE0": 3.4, "HISS": 2.4, "HSE06, relaxed": 3.8}, {"member": "5.53 g/cm³, cooled at 10 K/ps", "note": "Over 6 of 8 sites, with a standard error of about 0.78.", "r²SCAN": 4.1, "HSE06": 3.3, "DD-PBE0": 2.8, "HISS": 1.5, "HSE06, relaxed": 3.3}, {"member": "5.24 g/cm³, cooled at 10 K/ps", "note": "Over 8 of 8 sites, with a standard error of about 0.64.", "r²SCAN": 3.7, "HSE06": 3.1, "DD-PBE0": 2.6, "HISS": 1.8, "HSE06, relaxed": 3.1}, {"member": "4.75 g/cm³, cooled at 10 K/ps", "note": "Over 6 of 8 sites, with a standard error of about 0.92. In r²SCAN the hop is shallow at 2 of them, where a larger cell would probably lower its barrier.", "HSE06": 3.0, "DD-PBE0": 2.0, "HISS": 1.2, "HSE06, relaxed": 3.0}], "agreement": {"margin": 1.3, "all methods": {"on_each_member's_sign": {"agree": 3, "disagree": 0, "too_close_to_tell": 1}, "on_each_pair's_order": {"agree": 0, "disagree": 0, "too_close_to_tell": 6}}, "DD-PBE0 against HSE06": {"on_each_member's_sign": {"agree": 4, "disagree": 0}, "on_each_pair's_order": {"agree": 0, "disagree": 0, "too_close_to_tell": 6}, "mean_difference": -0.6, "mean_absolute_difference_as_percent_of_the_mean_size": 18.2, "mean_absolute_difference_in_changes_between_members_as_percent_of_their_mean_size": null}, "HISS against HSE06": {"on_each_member's_sign": {"agree": 3, "disagree": 0, "too_close_to_tell": 1}, "on_each_pair's_order": {"agree": 0, "disagree": 0, "too_close_to_tell": 6}, "mean_difference": -1.57, "mean_absolute_difference_as_percent_of_the_mean_size": 47.7, "mean_absolute_difference_in_changes_between_members_as_percent_of_their_mean_size": null}, "HSE06, relaxed against HSE06": {"on_each_member's_sign": {"agree": 4, "disagree": 0}, "on_each_pair's_order": {"agree": 0, "disagree": 0, "too_close_to_tell": 6}, "mean_difference": 0.0, "mean_absolute_difference_as_percent_of_the_mean_size": 0.0, "mean_absolute_difference_in_changes_between_members_as_percent_of_their_mean_size": null}, "r²SCAN against HSE06": {"on_each_member's_sign": {"agree": 2, "disagree": 0}, "on_each_pair's_order": {"agree": 0, "disagree": 0, "too_close_to_tell": 1}, "mean_difference": 0.7, "mean_absolute_difference_as_percent_of_the_mean_size": 21.9, "mean_absolute_difference_in_changes_between_members_as_percent_of_their_mean_size": null}}}]}